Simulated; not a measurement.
{"formula": "AlGePo", "space_group": "R-3m", "property": "orbital make-up of the electronic states", "method": {"name": "r²SCAN+rVV10, with Löwdin's projections of the states", "program": "our DFT code", "known_error": "In our tests on 61 crystals, our DFT code and VASP agreed within 0.05 eV on a centre and 1 point on a share nine times in ten, but another choice of orbitals often changes a share by 10 to 60% of itself, and typically moves a centre by 0.1 eV, or by 0.3 for an early metal's d and 0.7 for a metal's p."}, "notes": ["Our DFT code projects the states on free atoms' orbitals, made orthogonal by Löwdin's method, and our own script averages over energy, so counts and shares are approximate.", "A shell's centre is the mean energy of the middle 80% of its filled states, over all its element's atoms, and its marks are the means around their 10% and 90% points. Its count includes its share of the bonds, so a formally empty shell has one too.", "Energies are from the valence-band top, and states are counted down to −17 eV. A shell may have gaps between its marks, so its centre is a mean and needn't be a level. Weight in a distant band can pull a mark far out, and the centre too.", "The shares of the highest filled and the lowest empty state are means over any states that are degenerate with them. Those within 0.3 eV can differ, since a flatter band nearby can outweigh that state.", "The rest of the states lies in shells that aren't named, such as most elements' outer s, or in no orbital, as between the atoms.", "These states are calculated without spin–orbit coupling, which would split Po 6p, and could mix or swap the make-up of the band edges.", "The remaining notes are on the crystal's structure and ground state.", "Nearly all the compounds of Po from which the hull is built are copies of like elements' compounds, so a missing competing phase is likelier than usual.", "Without spin–orbit coupling, the gap in r²SCAN+rVV10 of a compound of Pb, Bi or Po can be far wider than the real one, as it is in PbTe and Bi₂Te₃.", "With spin–orbit coupling a gap in r²SCAN+rVV10 is usually too narrow, so it needn't be nearer the real one than the gap without."], "structure": {"cell": {"a": 4.13, "c": 36.043}, "sites": [["Al", "6c", 0, 0, 0.2458], ["Ge", "6c", 0, 0, 0.1777], ["Po", "6c", 0, 0, 0.3831]], "relaxed_in": "r²SCAN+rVV10", "starting_structure": "a calculated one, made by putting other elements into a structure from the Materials Project or the Crystallography Open Database, with its cell estimated from like compounds, by learned potentials and a fit to DFT's volumes"}, "values": {"filled_shells": {"Al 3p": {"electrons_per_atom": 1.8, "centre_eV": -4.65, "lower_mark_eV": -13.3, "upper_mark_eV": -1.7}, "Ge 4s": {"electrons_per_atom": 1.3, "centre_eV": -8.98, "lower_mark_eV": -11.3, "upper_mark_eV": -5.2}, "Ge 4p": {"electrons_per_atom": 2.8, "centre_eV": -3.2, "lower_mark_eV": -8.0, "upper_mark_eV": -1.2}, "Po 6p": {"electrons_per_atom": 4.2, "centre_eV": -3.22, "lower_mark_eV": -5.9, "upper_mark_eV": -1.6}}, "shares_within_0.3_eV_of_the_valence_band_top_percent": {"Ge 4p": 40, "Po 6p": 36, "Al 3p": 15, "Ge 4s": 1, "the rest": 9}, "shares_within_0.3_eV_of_the_conduction_band_bottom_percent": {"Ge 4s": 49, "Ge 4p": 38, "Po 6p": 7, "Al 3p": 2, "the rest": 4}, "shares_of_the_highest_filled_state_percent": {"Ge 4p": 40, "Po 6p": 38, "Al 3p": 15, "the rest": 7}, "shares_of_the_lowest_empty_state_percent": {"Ge 4s": 55, "Ge 4p": 29, "Po 6p": 7, "the rest": 8}}, "ground_state": {"method": "r²SCAN+rVV10", "program": "our DFT code", "energy_above_hull_meV_per_atom": 0, "magnetic_order": "none"}, "run_times": {"this_property": ["Our DFT code, r²SCAN+rVV10 single point with density of states (6 atoms, 8×8×8 k-mesh, 16×16×16 k-mesh for the density of states): 37 s on 16 vCPUs (Intel Xeon)."]}}